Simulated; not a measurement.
{"material": "amorphous Hf₇₀Mg₂₂Si₈ oxynitride with 20% N", "family": "amorphous high-κ oxides", "design": {"base": "Hf", "second": "Si", "second_percent": 8, "third": "Mg", "third_percent": 22, "fourth": null, "fourth_percent": 0, "nitrogen": 20}, "nominal_atomic_percent": {"Hf": 26.74, "Mg": 8.4, "N": 12.36, "O": 49.44, "Si": 3.06}, "method": "The learned potential PET-MAD-S 1.6 cooled 6 melts of about 97 atoms (starting temperature 4200 to 4500 K) at 93 to 290 K/ps, with its pressure corrected to DFT's, to 45% of their starting temperature, and then to 300 K in a few ps. r²SCAN+rVV10 then relaxed each glass's atoms and volume at 0 K. Springs kept the hot anions from pairing. So fast a quench leaves more disorder than a real glass has, and the composition may really crystallise or unmix. VASP then calculated the cells in r²SCAN+rVV10 at one k-point, without spin. A cell counts as relaxed if no force is over 0.15 eV/Å. A learned potential proposes how the ions follow a strain or a field, and directions in which it slides are pinned. That can leave one cell's modulus a fifth too high. The moduli are Voigt's averages, an upper bound. Neighbours are counted within 1.32 times the cation's usual distance to its three nearest anions, and their means are over the cations. The mean bond length averages each kind of bond's median. The formation energy is from the elements' crystals and molecules, whose runs had their own cutoff and k-meshes, with no correction. The electrons' responses are plain r²SCAN's. The spectrum is of independent electrons on a finer mesh, with the empty bands raised by HSE06's shift. Tauc's line is fitted where α is 30,000 to 200,000 per cm, and no gap is given where it ends well below the cells' lowest transitions. The index is at 633 nm, from ε∞ in a finite field, with that spectrum's dispersion.", "check_against_measurements": {"summary": "Against measurements on dense films and bulk glasses of oxides and oxynitrides, this method's mean error, and its root-mean-square error in a change, were: density 1% low and 5% (45 cases); Young's modulus 18% low and 21% (29 cases); index 1% high and 3% (34 cases); dielectric constant κ 3% low and 37% (76 cases); Tauc gap 13% low and 23% (31 cases, and 1 with no value). Over amorphous materials of all sorts, they were 1% high and 2% for 50 bond lengths, and 1% high and 13% for 53 coordination numbers. No formation energy or thermal conductivity was compared.", "properties": {"density": {"bar": "met", "least_change_taken_as_resolved": "12%"}, "Young's modulus": {"bar": "missed, with an error in a change of 21% (23% among films), against a bar of 11% and 64% for predicting no change", "least_change_taken_as_resolved": "26%"}, "refractive index": {"bar": "missed, with an error in a change of 4.1% among films, against a bar of 3.5% and 19% for predicting no change", "least_change_taken_as_resolved": "7%"}, "dielectric constant κ": {"bar": "missed, with an error in a change of 37% (45% among films), against a bar of 15% and 90% for predicting no change", "least_change_taken_as_resolved": "57%"}, "Tauc gap": {"bar": "missed, with an error in a change of 23%, against a bar of 9% and 39% for predicting no change", "least_change_taken_as_resolved": "26%"}, "mean bond length": {"bar": "missed, with an error in a change of 2.7% among films, against a bar of 2% and 22% for predicting no change", "least_change_taken_as_resolved": "4%"}, "mean coordination number": {"bar": "missed, with an error in a change of 13% (15% among films), against a bar of 10% and 69% for predicting no change", "least_change_taken_as_resolved": "17%"}}}, "density_g_per_cm3": {"mean": 8.035, "standard_error": 0.083, "cells": 6}, "youngs_modulus_gpa": {"mean": 141.602, "standard_error": 7.27, "cells": 6}, "refractive_index": {"mean": 2.101, "standard_error": 0.016, "cells": 4}, "static_dielectric_constant": {"mean": 17.405, "standard_error": 0.859, "cells": 4}, "tauc_gap_ev": {"mean": 4.158, "standard_error": 0.097, "cells": 4}, "mean_coordination": {"mean": 5.659, "standard_error": 0.044, "cells": 6}, "mean_bond_length_angstrom": {"mean": 2.077, "standard_error": 0.003, "cells": 6}, "formation_energy_ev_per_atom": {"mean": -3.104, "standard_error": 0.007, "cells": 6}, "reuss_lower_bound_on_youngs_modulus_gpa": 112.869, "neighbours": {"Hf": {"N": {"number": 1.385, "median_distance_angstrom": 2.141}, "O": {"number": 4.692, "median_distance_angstrom": 2.108}}, "Mg": {"N": {"number": 0.796, "median_distance_angstrom": 2.125}, "O": {"number": 4.143, "median_distance_angstrom": 2.031}}, "N": {"Hf": {"number": 3.0, "median_distance_angstrom": 2.141}, "Mg": {"number": 0.542, "median_distance_angstrom": 2.125}, "Si": {"number": 0.389, "median_distance_angstrom": 1.698}}, "O": {"Hf": {"number": 2.533, "median_distance_angstrom": 2.108}, "Mg": {"number": 0.702, "median_distance_angstrom": 2.031}, "Si": {"number": 0.152, "median_distance_angstrom": 1.653}}, "Si": {"N": {"number": 1.556, "median_distance_angstrom": 1.698}, "O": {"number": 2.444, "median_distance_angstrom": 1.653}}}, "spectrum": {"note": "Near and below the gap it includes the defect states that so fast a quench leaves.", "photon_energy_ev": [3.2, 3.7, 4.2, 4.7, 5.2, 5.7, 6.2, 6.7, 7.2], "epsilon_2": [0.0, 0.0, 0.053, 0.377, 1.049, 2.049, 2.867, 3.616, 4.187]}, "notes_on_the_results": {"remarks": ["1 of the 6 melts showed Bragg peaks at first, and ended amorphous only when cooled again, faster.", "HSE06's highest filled and lowest empty levels at Γ, which may be a defect's, lie 4.13, 4.07, 4.16, 4.07 eV apart in the cells. It puts the six levels on each side of the gap 0.90 eV further apart, on average, than r²SCAN does.", "Tauc's line is fitted to the cells' mean r²SCAN spectrum of independent electrons, raised by that much, where α is 30,000 to 200,000 cm⁻¹. α first reaches 10,000 cm⁻¹ at 4.50 eV and 100,000 cm⁻¹ at 5.20 eV.", "The cells' own indices are 2.093, 2.060, 2.130, 2.121, and those cells' mean density is 7.965 g/cm³."]}, "run_times": ["melt and quench on the learned potential PET-MAD-S 1.6 (with VASP's single points, to correct its pressure), 6 runs (97 to 99 atoms): 5,085 to 7,210 s each on 4 vCPUs (AMD EPYC).", "r²SCAN+rVV10 relaxation in VASP, 6 runs (97 to 99 atoms): 263 to 429 s each on 16 vCPUs (AMD EPYC, Intel Xeon).", "r²SCAN response to a field in VASP, 4 runs (97 to 99 atoms): 765 to 1,807 s each on 16 vCPUs (AMD EPYC, Intel Xeon).", "r²SCAN+rVV10 force constants in VASP, 4 runs (97 to 99 atoms): 437 to 798 s each on 16 vCPUs (AMD EPYC, Intel Xeon).", "r²SCAN+rVV10 elastic constants in VASP, 6 runs (97 to 99 atoms): 639 to 1,410 s each on 16 vCPUs (AMD EPYC, Intel Xeon).", "HSE06 levels in VASP, 4 runs (97 to 99 atoms): 178 to 318 s each on 16 vCPUs (AMD EPYC).", "r²SCAN optical spectrum in VASP, 4 runs (97 to 99 atoms): 413 to 1,080 s each on 16 vCPUs (AMD EPYC, Intel Xeon)."]}